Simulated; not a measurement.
{"formula": "Ba2SmInSe5", "space_group": "Cmc2_1", "property": "an insulator's optical gap, which is its quasiparticle gap less the exciton's binding", "method": {"name": "G₀W₀ with the Wannier–Mott model, starting from the crystal as relaxed in r²SCAN+rVV10", "program": "dft", "as_run": ["Optical gap by G₀W₀, with the Wannier–Mott model in place of the Bethe–Salpeter equation, in the DFT code, from r²SCAN's states on its structure from r²SCAN+rVV10. Spin–orbit coupling, phonons and the ions' screening are left out."], "by_quantity": ["optical gap: G₀W₀ and the Wannier–Mott model, for the lowest exciton, which may be dark or indirect; with the binding by the Wannier–Mott model"], "in_general": "The lowest singlet exciton's binding energy is taken off G₀W₀'s gap from r²SCAN, which copper can make 1 eV too low. Spin–orbit coupling, phonons and the ions' screening are left out. The result missed 45 measured optical gaps above 3 eV by 0.4 eV on average, against HSE06's 0.8. It was 0.3 eV too high in d⁰ and f⁰ oxides under 5 eV, probably partly because our basis is incomplete, and averaged 0.3 too low above 5 eV. The DFT code calculates the quasiparticle levels and solves the equation. Our own scripts extrapolate both in k-points and basis, subtract the binding from the gap, and use the Wannier–Mott formula for an exciton that is too wide.", "caveats": ["No parameter was fitted to measurement, but r²SCAN is G₀W₀'s usual start here because it came nearest to measured gaps in tests, which may have included this crystal.", "Our PAW files hold the 4f electrons of Sm in the core, as those of a trivalent ion, so its 4f moments and levels are left out unless a method treats that shell by name."]}, "notes": ["Optical gap by G₀W₀, with the Wannier–Mott model in place of the Bethe–Salpeter equation, in the DFT code, from r²SCAN's states on its structure from r²SCAN+rVV10. Spin–orbit coupling, phonons and the ions' screening are left out.", "The 4f electrons of Sm are held in the core, so this is the gap between the other bands, and any 4f level inside it is missed. There is no harder PAW file with that core, so every run has the usual one for Sm. Spin–orbit coupling on In can narrow the gap by tenths of an eV or more where its p or d states form a band edge, above all a degenerate one, and any change that the coupling has been found to make in this crystal's gap by another method is a guide to how much."], "structure": {"cell": {"a": 4.302, "b": 18.905, "c": 13.325}, "sites": [["Ba", "4a", 0, 0.1164, 0], ["Ba", "4a", 0, 0.1312, 0.3675], ["Sm", "4a", 0, 0.211, 0.6646], ["In", "4a", 0, 0.4486, 0.2449], ["Se", "4a", 0, 0.0481, 0.6322], ["Se", "4a", 0, 0.2909, 0.021], ["Se", "4a", 0, 0.3143, 0.3158], ["Se", "4a", 0, 0.3588, 0.6813], ["Se", "4a", 0, 0.4948, 0.9166]], "relaxed_in": "r²SCAN+rVV10", "starting_structure": "a measured one from the Crystallography Open Database"}, "values": {"optical_gap_by_G₀W₀_and_the_Wannier–Mott_model_in_eV": "2.37 (with the binding by the Wannier–Mott model)", "energy_of_the_lowest_direct_exciton_by_G₀W₀_and_the_Wannier–Mott_model_in_eV": 2.37, "excess_of_the_least_direct_gap_over_the_band_gap_by_G₀W₀_before_the_exciton_in_eV": 0, "binding_energy_of_the_exciton_that_the_optical_gap_counts_in_eV": "0.06 (by the Wannier–Mott model)", "band_gap_by_G₀W₀_before_the_exciton_in_eV": 2.43, "is_found_to_have_a_dark_or_weak_lowest_exciton_with_no_bright_line_within_0.4_eV_(counted_as_no_if_its_brightness_isn't_calculated)": false}, "notes_on_the_results": {"notes": ["Band gap by G₀W₀: 2.43 eV, direct, at Γ.", "The bands' curvature at r²SCAN's least direct gap suggests an exciton with a radius of 20 Å, too wide for the equation's k-meshes, so the equation wasn't tried. The Wannier–Mott model stands in, with r²SCAN's masses and an electronic permittivity of 6.20 by perturbation theory. It gives a binding energy of 0.06 eV. The exciton's brightness isn't calculated.", "Optical gap: 2.37 eV, with a numerical error of about 0.07 eV."], "on_the_method": {"caveats": ["The bands' curvature at r²SCAN's least direct gap suggests an exciton with a radius of 20 Å, too wide for the equation's k-meshes, so the equation wasn't tried. The Wannier–Mott model stands in, with r²SCAN's masses and an electronic permittivity of 6.20 by perturbation theory. It gives a binding energy of 0.06 eV."], "uncertainty_of_the_calculation": {"optical gap": "0.07 eV"}}}, "run_times": {"this_calculation": ["G₀W₀@r²SCAN quasiparticle energies with their ground state, 3 runs (18 atoms): from 2.1 min (3 k-points, 1,354 bands, 100 eV screening cutoff) to 3.7 min (5 k-points, 1,354 bands, 100 eV screening cutoff) on 4 vCPUs (Intel Xeon), summing to 9.1 min.", "G₀W₀@r²SCAN quasiparticle energies with their ground state, 2 runs (18 atoms): 2.1 min (3 k-points, 2,740 bands, 165 eV screening cutoff) and 2.2 min (10 k-points, 1,354 bands, 100 eV screening cutoff) on 16 vCPUs.", "G₀W₀@r²SCAN quasiparticle energies with their ground state (18 atoms, 3 k-points, 5,290 bands, 260 eV screening cutoff): 4.1 min on 60 vCPUs (AMD EPYC).", "r²SCAN+rVV10 single point with band energies (18 atoms, 20 k-points, bands at 3 k-points): 18 s on 4 vCPUs (AMD EPYC).", "r²SCAN single point, 2 runs (18 atoms): 32 s (20 k-points) and 42 s (80 k-points) on 4 vCPUs.", "r²SCAN single point with band energies, 2 runs (18 atoms): 35 s (20 k-points, bands at 48 k-points) and 54 s (80 k-points, bands at 53 k-points) on 16 vCPUs.", "r²SCAN single point with band energies (18 atoms, 20 k-points, bands at 4 k-points): 41 s on 4 vCPUs (Intel Xeon).", "r²SCAN DFPT permittivity and Born charges with their ground state (18 atoms, 81 k-points, 864-point k-mesh for the field's response in a reduced basis): 10 min on 32 vCPUs (AMD EPYC).", "Together these used 12 vCPU-hours."]}}